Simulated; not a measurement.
{"formula": "PbPdSi(P2O7)2", "space_group": "P2_1/m", "property": "Bader charges", "method": {"name": "r²SCAN, with Bader's analysis of the density", "program": "our DFT code", "known_error": "In our tests on over 100 crystals, our DFT code's and VASP's mean charges of an element differed by 0.01 e in the median, and by about 0.3 e at most, in perchlorates, where our DFT code's match a calculation with all the electrons."}, "notes": ["Sites are numbered by element in the order of the structure's list, and are given only where an element's atoms differ by 0.05 e or more.", "A Bader charge is not an oxidation state: in a salt it's usually smaller, and in an alloy it also counts how the atoms share the space.", "Our own script averages the atoms' charges, and gives any maximum of the density on a bond between two like atoms of a non-metal or metalloid to those atoms.", "The values leave out spin–orbit coupling.", "The remaining notes are on the crystal's structure and ground state.", "In our tests on compounds of Rh, Ir, Pd, Pt or Au with oxygen or a halogen, the gap in r²SCAN was typically 30 to 50% narrower than HSE06's, which may itself be too wide."], "structure": {"cell": {"a": 4.613, "b": 17.258, "c": 6.457, "beta": 102.1}, "sites": [["Pb", "2e", 0.1152, 0.25, 0.8623], ["Pd", "2e", 0.6236, 0.25, 0.3571], ["Si", "2a", 0, 0, 0], ["P", "4f", 0.1203, 0.1232, 0.3518], ["P", "4f", 0.432, 0.0861, 0.7774], ["O", "4f", 0.0655, 0.5683, 0.8059], ["O", "4f", 0.0677, 0.6702, 0.5247], ["O", "4f", 0.1578, 0.074, 0.872], ["O", "4f", 0.314, 0.1716, 0.236], ["O", "4f", 0.3271, 0.0718, 0.5268], ["O", "4f", 0.3442, 0.522, 0.159], ["O", "4f", 0.4652, 0.6685, 0.1859]], "relaxed_in": "r²SCAN", "starting_structure": "a calculated one from the Materials Project"}, "values": {"mean_charges_e": {"Pb": 1.57, "Pd": 1.02, "Si": 3.39, "P": 3.89, "O": -1.54}, "charges_of_unlike_sites_e": {"O1": -1.6, "O2": -1.42, "O3": -1.62, "O4": -1.41, "O5": -1.59, "O6": -1.61, "O7": -1.52}, "mean_basin_volumes_Å3": {"Pb": 21.7, "Pd": 18.1, "Si": 2.4, "P": 2.8, "O": 14.1}}, "ground_state": {"method": "r²SCAN", "program": "our DFT code", "energy_above_hull_meV_per_atom": 0, "magnetic_order": "none"}, "run_times": {"this_property": ["Our DFT code, r²SCAN single point with Bader charges (42 atoms, 96 k-points): 39 s on 16 vCPUs (AMD EPYC)."]}}